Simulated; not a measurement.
{"formula": "SrIn2GeSi", "space_group": "P3m1", "property": "Bader charges", "method": {"name": "r²SCAN, with Bader's analysis of the density", "program": "our DFT code", "known_error": "In our tests on over 100 crystals, our DFT code's and VASP's mean charges of an element differed by 0.01 e in the median, and by about 0.3 e at most, in perchlorates, where our DFT code's match a calculation with all the electrons."}, "notes": ["A Bader charge is not an oxidation state: in a salt it's usually smaller, and in an alloy it also counts how the atoms share the space.", "Our own script averages the atoms' charges, and gives any maximum of the density on a bond between two like atoms of a non-metal or metalloid to those atoms.", "Electrons between the atoms, as in an electride, count as an atom's unless the density has a maximum there."], "values": {"mean_charges_e": {"Sr": 1.4, "In": 0.36, "Ge": -1.08, "Si": -1.04}, "mean_basin_volumes_Å3": {"Sr": 20.3, "In": 24.9, "Ge": 31.3, "Si": 30.7}}, "structure": {"cell": {"a": 4.473, "c": 7.616}, "sites": [["Sr", "1a", 0, 0, 0], ["In", "1b", "1/3", "2/3", 0.3595], ["In", "1c", "2/3", "1/3", 0.636], ["Ge", "1b", "1/3", "2/3", 0.7468], ["Si", "1c", "2/3", "1/3", 0.2606]], "relaxed_in": "r²SCAN", "starting_structure": "a calculated one from the Open Quantum Materials Database"}, "ground_state": {"method": "r²SCAN", "program": "our DFT code", "energy_above_hull_meV_per_atom": 62, "magnetic_order": "none"}, "run_times": {"this_property": ["Our DFT code, r²SCAN single point with Bader charges (5 atoms, 847 k-points): 19 s on 4 vCPUs (AMD EPYC)."]}}